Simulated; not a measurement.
{"formula": "La5Pb3Sb", "space_group": "P6_3/mcm", "property": "Mössbauer parameters", "of": {"nucleus": "121Sb"}, "method": {"name": "r²SCAN", "program": "dft", "known_error": "In our tests its isomer shifts missed 16 measured ones by 0.5 mm/s on average, and its quadrupole couplings missed 83 measured ones of various elements, three of them Sb's, by 10% in the median."}, "notes": ["The parameters are for atoms at rest. Velocities are for the γ ray of 37.13 keV. The coupling is eQVzz, for the ground level's tabulated quadrupole moment Q of −543 mb (Stone, IAEA, INDC(NDS)-0833, 2021).", "The isomer shift is against InSb, from the density at the nucleus by a straight line that is fitted to the measured shifts of 16 sites. In our tests that line put InSb itself at +0.47 mm/s, and not at zero. How well it ranks similar crystals hasn't been tested.", "Spin–orbit coupling is left out, which can move the gradients at and beside Pb and Sb. In our tests it moved some heavy elements' by next to nothing, and Bi's in Bi₂Se₃ by over half."], "caution": "Some of these results are doubtful; see the notes after them.", "values": {"sites": {"Sb": {"isomer_shift_mm_per_s": 0.76, "quadrupole_coupling_mm_per_s": -2.73, "Vzz_1e21_V_per_m2": 6.22, "asymmetry": 0, "Vzz_axis": "along c"}}}, "structure": {"cell": {"a": 9.843, "c": 7.365}, "sites": [["La", "4d", "1/3", "2/3", 0], ["La", "6g", 0.257, 0, 0.25], ["Pb", "6g", 0.6052, 0, 0.25], ["Sb", "2b", 0, 0, 0]], "relaxed_in": "r²SCAN", "starting_structure": "a calculated one from the Materials Project"}, "ground_state": {"method": "r²SCAN", "program": "dft", "energy_above_hull_meV_per_atom": 76, "magnetic_order": "none"}, "notes_on_the_results": {"notes": ["At Sb, a coarser mesh of k-points changes the quadrupole coupling by 0.21 mm/s.", "By Löwdin's projections, Sb's valence shell holds 1.48 s and 3.65 p electrons, of which the p orbital along the axis of Vzz holds 1.17 electrons, and the two across it 1.24 each on average. These counts move charge from anions to cations, so they compare only between sites with like neighbours, and to about 0.03 electron. In our tests an imbalance of under 0.2 electron followed the gradient poorly. In a few test crystals an s electron was worth about −19 mm/s of shift, and a p electron +1."]}, "run_times": {"this_property": ["r²SCAN single point with electric field gradients, 2 runs (18 atoms): 13 s (175 k-points) and 27 s (441 k-points) on 16 vCPUs (AMD EPYC).", "r²SCAN single point (18 atoms, 175 k-points): 23 s on 16 vCPUs (AMD EPYC).", "Together these used 17 vCPU-minutes."]}}